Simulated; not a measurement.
{"formula": "Ba2GaTiS5", "space_group": "Cmc2_1", "property": "effective masses", "method": {"name": "r²SCAN+rVV10 without spin–orbit coupling or phonons, as the bare bands' conductivity masses, averaged over each edge's carriers at 300 K", "program": "The DFT code and BoltzTraP2 26.3.1", "known_error": "We have no test on magnets or on bands as narrow as its holes', whose masses depend strongly on the functional, and whose real carriers often hop as small polarons."}, "notes": ["A carrier's mass is the harmonic mean over directions.", "The distance to the next band is the least at one k-point, among the states within 0.1 eV of the edge.", "The moments are held in their order, which a real crystal may have lost at 300 K. Another order, even of nearly the same energy, can halve or double a heavy mass.", "Values are capped at 50 mₑ. A heavier mass is only rough, and the interpolation's noise can make it far too light.", "Coordinates of k are in the reciprocal axes of the conventional cell.", "The remaining notes are on the crystal's structure and ground state.", "Without a U, the gap in r²SCAN+rVV10 of a compound with moments on an open d shell can be several times too narrow.", "r²SCAN+rVV10 can choose the wrong magnetic order, or give one to a crystal that really has none."], "caution": "Some of these results are doubtful; see the notes after them.", "structure": {"cell": {"a": 3.944, "b": 17.7, "c": 12.508}, "sites": [["Ba", "4a", 0, 0.1211, 0], ["Ba", "4a", 0, 0.1352, 0.3802], ["Ga", "4a", 0, 0.4374, 0.2514], ["Ti", "4a", 0, 0.2118, 0.6675], ["S", "4a", 0, 0.0555, 0.6495], ["S", "4a", 0, 0.294, 0.0446], ["S", "4a", 0, 0.3122, 0.3061], ["S", "4a", 0, 0.343, 0.6859], ["S", "4a", 0, 0.5005, 0.4048]], "relaxed_in": "r²SCAN+rVV10", "starting_structure": "a calculated one from the Alexandria database"}, "values": {"electron_mass_mₑ": 1.2, "electron_masses_by_direction_mₑ": {"along a": 0.63, "along c": 1.4, "along b": 3.3}, "electron_density_of_states_mass_mₑ": 0.97, "effective_density_of_conduction_states_at_300_K_per_cm3": 2.4e+19, "conduction_bottom_at": "Γ", "distance_to_the_next_conduction_band_of_its_spin_eV": 0.19, "hole_mass_mₑ": 8.1, "hole_masses_by_direction_mₑ": {"along a": 2.7, "along c": "over 50", "along b": "over 50"}, "hole_density_of_states_mass_mₑ": 13, "effective_density_of_valence_states_at_300_K_per_cm3": 1.2e+21, "valence_top_at": "near k = (0.31, 1, 0.39)", "distance_to_the_next_valence_band_of_its_spin_eV": 1.56}, "ground_state": {"method": "r²SCAN+rVV10", "program": "dft", "energy_above_hull_meV_per_atom": 46, "magnetic_order": "antiferromagnetic"}, "notes_on_the_results": {"notes": ["Holes, whose edge lies at a point near k = (0.31, 1, 0.39): 2.70 mₑ along a, 1300 along c and 1500 along b, with a harmonic mean of 8.08. Their density-of-states mass, with all bands and valleys, is 13.1 mₑ. At the edge's own wavevector, the next band of its spin lies 1.92 eV lower. Among the states within 0.1 eV of the edge, that vertical distance falls to about 1.56 eV.", "HSE06 puts the valence top near k = (0.3, 0.5, 0.5), so the holes' masses may differ from these.", "The gap of these bands, 0.63 eV, is well under HSE06's, 2.04, but HSE06 can overstate the gaps of such compounds, so either may be the nearer."]}, "run_times": {"this_property": ["r²SCAN+rVV10 single point with band energies, 7 runs (18 atoms, 120 k-points, spin-polarised): from 33 s (bands at 1 k-point) to 1.9 min (bands at 320 k-points) on 16 vCPUs (AMD EPYC), summing to 8.3 min.", "BoltzTraP2, band interpolation and Boltzmann transport (18 atoms, 8 bands, 466 irreducible k-points): 18 s on 4 vCPUs (AMD EPYC).", "Together these used 2.2 vCPU-hours."]}}